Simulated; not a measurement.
{"formula": "K3SnGe2Br9", "space_group": "P-3m1", "property": "band gap", "method": {"name": "HSE06, without phonons or spin–orbit coupling, but for the values that name the coupling", "program": "dft", "known_error": "In our tests on 31 oxides and halides of Zn, Cd, Ga, In, Ge, Sn or Sb, HSE06's gap was nearly always narrower than the measured one, by 0.55 eV on average."}, "notes": ["The change that spin–orbit coupling makes to the gap is from HSE06 made self-consistent with it.", "If this is a halide perovskite, its gap with the coupling is far too narrow: in our tests by 0.5 eV with germanium, and in static cubic cells by 1.1 to 2.1 with tin and 1.5 with lead.", "The remaining notes are on the crystal's structure and ground state.", "The ground state's two gaps alone don't show whether spin–orbit coupling has inverted the bands."], "structure": {"cell": {"a": 7.777, "c": 9.783}, "sites": [["K", "1a", 0, 0, 0], ["K", "2d", "1/3", "2/3", 0.2798], ["Sn", "1b", 0, 0, 0.5], ["Ge", "2d", "1/3", "2/3", 0.8344], ["Br", "3e", 0.5, 0, 0], ["Br", "6i", 0.1685, 0.8315, 0.679]], "relaxed_in": "r²SCAN+rVV10", "starting_structure": "a calculated one from the Alexandria database"}, "values": {"band_gap_eV": 0.74, "gap_type": "direct", "valence_top_at": "A", "conduction_bottom_at": "A", "least_direct_gap_eV": 0.74, "band_gap_with_spin_orbit_eV": 0.5, "least_direct_gap_with_spin_orbit_eV": 0.5}, "ground_state": {"method": "r²SCAN+rVV10", "program": "dft", "energy_above_hull_meV_per_atom": 71, "band_gap_eV": 0.45, "band_gap_with_spin_orbit_eV": 0.23, "magnetic_order": "none"}, "run_times": {"this_property": ["HSE06 single point with band energies, 2 runs (15 atoms, bands at 1 k-point): 22 s (9 k-points) and 29 s (36 k-points) on 16 vCPUs (Intel Xeon).", "HSE06 single point (15 atoms, 18 k-points): 28 s on 16 vCPUs (Intel Xeon).", "HSE06+SOC single point (15 atoms, 18 k-points): 1.9 min on 16 vCPUs (Intel Xeon).", "HSE06+SOC single point with band energies (15 atoms, 18 k-points, bands at 4 k-points): 2.5 min on 32 vCPUs (Intel Xeon).", "Together these used 2.2 vCPU-hours."]}}